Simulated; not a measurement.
{"material": "amorphous SiO₂/largely crystalline HfO₂ with an oxide layer of 50% Tm and 50% Zr", "family": "dipole layers between amorphous silica and largely crystalline hafnia", "design": {"dopant": "Tm", "codopant": "Zr", "share": 50}, "added_cations_1e14_per_cm2": {"Tm": 3.63, "Zr": 3.63}, "method": "Learned potentials made this structure. NEP89 quenched the two films, and PET-MAD relaxed them, and then, with every mass set to 25 u, melted the middle of the stack at 5000 K, held it at 3200 K for 4.5 ps, cooled it to 1400 K in 9 ps and then to 100 K, and relaxed it. r²SCAN in our DFT code at 500 eV (PAW, Γ point, dipole correction) then relaxed it for up to 12 steps, towards 0.12 eV/Å. Atoms tagged 0 stayed where the potentials put them, and those tagged 2 moved as one body. The undoped stacks' and crystalline oxides' values were calculated beforehand in our DFT code, with the same PAW files. A threshold shift is the vacuum step of a blank, which is the same stack with a layer of HfO₂, less this stack's. The learned potential is poor for open 4f shells, so it melted Lu in place of Tm, and only the DFT relaxation tells the two apart. There Tm is trivalent, with its 4f electrons held in the core, so their levels are left out of the gap.", "check_against_measurements": "This method missed its check: for six elements, differences between mean shifts were 0.32 V off, where 0.25 was allowed and predicting no change gives 0.44. That supports a large change's direction, and not its size. The other quantities are unchecked. No measured shift was compared for Tm. No measured shift was compared for Zr.", "limits": "There is no silicon channel, gate metal or fixed charge, and the layer was put at the interface by hand. The potentials have no explicit long-range electrostatics. PET-MAD's energies favour large dipoles more than r²SCAN's do, so it probably exaggerates differences between layers. The slab's free faces can set its gap. The melt's height is fixed by an assumed volume for each oxide, which the added thickness mostly repeats.", "note": "This is one small glass. Its step scatters from glass to glass by 0.6 to 1.2 V, depending on the layer, so only the mean of many is a prediction. A state's shares are as our DFT code divides it among the atoms, and another division would give other shares.", "caution": "Some of these results are doubtful; see the notes after them.", "zero_of_the_shifts": "The blank only adds HfO₂ to HfO₂, which should shift nothing, yet its vacuum step lies 0.26 ± 0.05 V from that of the stack with no layer, for an unknown cause. So the zero of these shifts is unsure by about that much, and those from the blank were mostly more negative than the measured ones. This layer's mean shift is negative from the blank and positive from the stack with no layer, so the calculation doesn't show which way it moves a threshold.", "threshold_shift_of_all_cells_V": {"mean": -0.135, "standard_error": 0.071, "cells": 128, "mean_from_the_stack_with_no_layer": 0.13}, "r2SCAN": {"vacuum_step_hafnia_less_silica_eV": -1.305, "slab_gap_eV": 3.814, "highest_filled_state_shares": {"O": 0.95, "Si": 0.03, "Hf": 0.01, "Tm": 0.01, "Zr": 0.0}, "lowest_empty_state_shares": {"O": 0.42, "Si": 0.0, "Hf": 0.56, "Tm": 0.01, "Zr": 0.01}, "threshold_shift_V": -0.265, "largest_force_left_eV_per_angstrom": 0.119, "dopants": {"Tm": {"effective_coordination_number": 5.99, "oxygen_bond_angstrom": 2.25, "share_of_its_oxygens_on_Si": 0.3, "share_of_its_oxygens_on_Hf": 0.7}, "Zr": {"effective_coordination_number": 4.83, "oxygen_bond_angstrom": 2.063, "share_of_its_oxygens_on_Si": 0.39, "share_of_its_oxygens_on_Hf": 0.44}}, "Si_O_Si_bridges": 42, "oxygens_on_one_Si": 12, "O_O_bonds": 0}, "structure_from_the_learned_potentials": {"cell_angstrom": [10.5, 10.5, 29.0], "elements": "O Si Si O O Si Si O O Si O O O O O O Si Si O O O O O Si O O O O O Si O O Si Si Si O O O O O Si O Si O O Si O Si O O O O O O Si Si Si O Si O Si O O O O O Si Si Si O O O O O O O Hf O O Hf Hf O Hf O Hf O O Hf O O O Hf O O Hf O Hf O O Hf O O O O Hf O O O Hf Hf O O O Hf O Hf O Hf O O O Hf O Hf O Hf O O O Hf O O Hf O O Hf O Hf O O O Hf O O Tm O Zr O O O O O Zr Zr Tm O Tm O O O O O Zr Tm O O", "tags": "0111011010010010000011001111000001011000110100110100011000110100110110001221211212112121121222211112112222122112222121112112211212111221221121221111111111111111111111", "positions_angstrom": [[3.617, 1.126, 7.302], [10.313, 1.387, 11.571], [7.577, 0.289, 11.567], [7.707, 0.617, 9.966], [2.63, 7.328, 5.476], [9.16, 4.154, 11.909], [2.72, 1.394, 11.426], [6.095, 4.151, 5.713], [7.0, 9.338, 11.916], [1.507, 3.139, 6.099], [9.418, 0.23, 5.93], [4.756, 7.415, 11.131], [2.141, 4.634, 5.86], [0.182, 6.115, 5.922], [6.169, 2.984, 10.085], [10.441, 2.784, 5.766], [6.279, 2.517, 5.903], [1.749, 6.162, 6.252], [7.219, 9.412, 6.781], [8.988, 1.961, 7.853], [3.795, 0.378, 12.027], [10.187, 2.931, 12.094], [2.459, 2.173, 5.202], [8.832, 9.543, 6.882], [7.655, 3.689, 12.309], [3.962, 4.584, 14.569], [9.016, 7.216, 11.096], [3.378, 8.374, 12.889], [9.32, 8.074, 6.486], [2.61, 7.685, 8.571], [4.846, 8.746, 6.243], [6.202, 2.205, 7.502], [6.778, 5.261, 6.703], [8.74, 6.854, 12.69], [9.443, 6.507, 6.858], [10.185, 1.438, 9.966], [6.532, 1.389, 12.146], [1.699, 2.822, 7.694], [9.465, 6.393, 8.489], [7.808, 2.2, 5.451], [2.418, 8.497, 16.733], [6.879, 6.376, 9.924], [3.26, 8.761, 6.019], [2.309, 8.15, 10.136], [5.09, 1.649, 5.186], [9.194, 1.832, 6.228], [2.864, 1.667, 9.817], [3.044, 7.534, 11.49], [9.324, 9.931, 8.381], [9.002, 4.711, 10.38], [3.969, 6.852, 8.885], [2.619, 8.9, 7.497], [6.53, 4.688, 8.203], [1.114, 9.126, 15.999], [6.337, 2.922, 11.689], [3.077, 2.262, 8.33], [6.088, 8.315, 7.149], [6.265, 6.781, 6.658], [8.565, 6.206, 9.887], [1.247, 0.705, 11.777], [3.602, 1.123, 5.672], [2.692, 2.73, 12.336], [8.343, 5.433, 6.359], [1.749, 6.509, 7.859], [9.081, 0.522, 12.192], [9.482, 5.395, 12.898], [5.746, 3.326, 8.58], [9.016, 0.874, 9.045], [5.434, 7.121, 9.648], [5.972, 8.356, 8.782], [3.092, 10.142, 5.169], [4.138, 3.494, 8.43], [2.002, 2.912, 16.332], [0.249, 7.921, 21.808], [0.297, 9.672, 23.762], [0.945, 9.727, 20.163], [1.663, 9.671, 22.287], [2.405, 6.22, 12.071], [7.106, 6.6, 12.883], [6.912, 2.664, 22.306], [8.226, 6.359, 18.251], [5.501, 0.919, 21.817], [7.846, 3.387, 16.822], [6.509, 2.608, 20.067], [9.504, 4.415, 23.398], [7.698, 7.339, 16.51], [8.356, 9.668, 23.828], [2.782, 2.93, 14.291], [0.359, 6.395, 15.711], [8.023, 4.414, 22.019], [1.557, 6.2, 20.126], [6.912, 6.165, 22.306], [3.099, 9.669, 23.822], [8.358, 6.168, 23.828], [1.663, 2.67, 22.285], [6.091, 9.831, 17.622], [5.481, 7.772, 19.752], [1.331, 4.367, 14.368], [9.468, 2.871, 19.455], [6.915, 9.666, 22.301], [5.202, 6.844, 14.418], [9.522, 6.157, 19.828], [5.542, 2.664, 23.778], [5.496, 4.414, 21.819], [1.662, 6.171, 22.287], [2.778, 7.921, 22.003], [6.892, 6.386, 19.98], [8.026, 7.916, 22.014], [9.502, 7.917, 23.397], [0.073, 4.453, 19.7], [3.62, 9.574, 16.382], [5.498, 7.91, 21.819], [8.357, 2.664, 23.831], [9.504, 0.917, 23.396], [5.543, 6.162, 23.778], [2.524, 2.609, 18.242], [0.246, 4.419, 21.806], [6.858, 0.707, 19.12], [9.682, 2.713, 16.045], [9.702, 7.895, 18.017], [0.299, 2.67, 23.763], [4.994, 0.701, 16.596], [4.336, 6.134, 20.134], [4.245, 4.418, 23.4], [5.541, 9.666, 23.769], [0.447, 7.864, 19.602], [1.347, 4.566, 18.065], [2.78, 0.918, 22.001], [4.024, 1.332, 18.134], [4.245, 7.917, 23.4], [5.443, 9.525, 14.496], [9.275, 4.858, 17.44], [10.451, 1.057, 19.696], [2.776, 4.423, 22.004], [0.298, 6.168, 23.764], [0.443, 4.424, 16.175], [0.251, 0.924, 21.806], [4.246, 0.917, 23.398], [2.975, 7.083, 16.147], [1.514, 2.686, 20.081], [8.029, 0.916, 22.011], [5.605, 4.428, 19.659], [3.1, 2.669, 23.814], [3.1, 6.171, 23.819], [5.64, 8.077, 16.201], [7.014, 4.091, 15.244], [0.302, 0.86, 15.991], [8.729, 0.32, 19.099], [6.695, 1.808, 17.267], [9.315, 10.131, 15.776], [0.974, 1.084, 17.948], [1.607, 1.042, 14.507], [5.891, 4.974, 13.893], [5.686, 8.27, 12.965], [2.476, 6.155, 14.214], [3.986, 4.027, 18.592], [3.051, 6.057, 18.428], [2.097, 8.095, 18.298], [6.849, 4.7, 18.075], [4.935, 7.214, 17.954], [4.242, 1.566, 14.949], [5.217, 3.786, 12.425], [9.632, 8.127, 15.816], [3.317, 10.29, 13.97], [6.5, 9.53, 20.196], [9.23, 7.863, 13.826]]}, "structure_after_r2SCAN": {"cell_angstrom": [10.5, 10.5, 29.0], "elements": "O Si Si O O Si Si O O Si O O O O O O Si Si O O O O O Si O O O O O Si O O Si Si Si O O O O O Si O Si O O Si O Si O O O O O O Si Si Si O Si O Si O O O O O Si Si Si O O O O O O O Hf O O Hf Hf O Hf O Hf O O Hf O O O Hf O O Hf O Hf O O Hf O O O O Hf O O O Hf Hf O O O Hf O Hf O Hf O O O Hf O Hf O Hf O O O Hf O O Hf O O Hf O Hf O O O Hf O O Tm O Zr O O O O O Zr Zr Tm O Tm O O O O O Zr Tm O O", "tags": "0111011010010010000011001111000001011000110100110100011000110100110110001221211212112121121222211112112222122112222121112112211212111221221121221111111111111111111111", "positions_angstrom": [[3.617, 1.126, 7.302], [10.374, 1.461, 11.564], [7.626, 0.387, 11.588], [7.752, 0.699, 9.986], [2.63, 7.328, 5.476], [9.182, 4.221, 11.882], [2.781, 1.411, 11.378], [6.095, 4.151, 5.713], [7.091, 9.416, 11.916], [1.507, 3.139, 6.099], [9.418, 0.23, 5.93], [4.723, 7.563, 11.105], [2.141, 4.634, 5.86], [0.182, 6.115, 5.922], [6.139, 3.019, 10.106], [10.441, 2.784, 5.766], [6.279, 2.517, 5.903], [1.749, 6.162, 6.252], [7.219, 9.412, 6.781], [8.988, 1.961, 7.853], [3.842, 0.381, 11.98], [10.256, 3.026, 12.032], [2.459, 2.173, 5.202], [8.832, 9.543, 6.882], [7.705, 3.702, 12.287], [3.976, 4.83, 14.547], [8.992, 7.278, 11.021], [3.197, 8.477, 12.851], [9.32, 8.074, 6.486], [2.61, 7.685, 8.571], [4.846, 8.746, 6.243], [6.202, 2.205, 7.502], [6.778, 5.261, 6.703], [8.704, 6.959, 12.612], [9.443, 6.507, 6.858], [10.254, 1.421, 9.956], [6.542, 1.449, 12.166], [1.699, 2.822, 7.694], [9.465, 6.393, 8.489], [7.808, 2.2, 5.451], [2.382, 8.846, 16.598], [6.841, 6.368, 9.935], [3.26, 8.761, 6.019], [2.269, 8.196, 10.101], [5.09, 1.649, 5.186], [9.194, 1.832, 6.228], [2.865, 1.615, 9.776], [3.003, 7.606, 11.452], [9.324, 9.931, 8.381], [8.994, 4.745, 10.353], [3.969, 6.852, 8.885], [2.619, 8.9, 7.497], [6.53, 4.688, 8.203], [1.154, 9.426, 15.72], [6.354, 2.984, 11.708], [3.077, 2.262, 8.33], [6.088, 8.315, 7.149], [6.265, 6.781, 6.658], [8.54, 6.226, 9.86], [1.304, 0.756, 11.806], [3.602, 1.123, 5.672], [2.798, 2.791, 12.208], [8.343, 5.433, 6.359], [1.749, 6.509, 7.859], [9.123, 0.645, 12.212], [9.432, 5.492, 12.863], [5.746, 3.326, 8.58], [9.058, 0.883, 9.05], [5.419, 7.143, 9.655], [5.972, 8.356, 8.782], [3.092, 10.142, 5.169], [4.138, 3.494, 8.43], [1.995, 3.257, 16.194], [0.083, 8.316, 21.612], [0.132, 10.067, 23.566], [0.809, 10.111, 19.962], [1.498, 10.066, 22.092], [2.483, 6.234, 12.002], [7.081, 6.747, 12.841], [6.746, 3.059, 22.11], [8.09, 6.726, 18.022], [5.335, 1.314, 21.622], [7.898, 3.664, 16.822], [6.392, 3.018, 19.908], [9.338, 4.81, 23.202], [7.65, 7.704, 16.277], [8.19, 10.063, 23.632], [2.795, 3.198, 14.134], [0.517, 6.732, 15.534], [7.858, 4.809, 21.823], [1.404, 6.566, 19.923], [6.746, 6.56, 22.11], [2.933, 10.064, 23.626], [8.192, 6.563, 23.632], [1.497, 3.065, 22.089], [5.936, 10.088, 17.548], [5.359, 8.162, 19.553], [1.35, 4.635, 14.194], [9.351, 3.274, 18.971], [6.75, 10.061, 22.106], [5.137, 7.079, 14.293], [9.374, 6.521, 19.602], [5.376, 3.059, 23.582], [5.331, 4.809, 21.624], [1.496, 6.566, 22.092], [2.612, 8.316, 21.808], [6.757, 6.765, 19.853], [7.861, 8.311, 21.818], [9.336, 8.312, 23.202], [-0.05, 4.839, 19.473], [3.564, 9.936, 16.298], [5.332, 8.305, 21.623], [8.191, 3.059, 23.635], [9.339, 1.312, 23.201], [5.377, 6.558, 23.582], [2.447, 2.955, 18.086], [0.081, 4.814, 21.61], [6.719, 1.086, 19.015], [9.671, 3.022, 15.904], [9.648, 8.241, 17.793], [0.134, 3.065, 23.567], [4.959, 1.028, 16.466], [4.163, 6.591, 19.996], [4.08, 4.813, 23.204], [5.376, 10.062, 23.573], [0.323, 8.233, 19.409], [1.272, 4.912, 17.888], [2.615, 1.313, 21.806], [3.969, 1.707, 17.977], [4.08, 8.312, 23.204], [5.326, 9.749, 14.359], [9.221, 5.325, 17.131], [10.343, 1.427, 19.489], [2.611, 4.818, 21.808], [0.132, 6.563, 23.568], [0.42, 4.75, 15.964], [0.086, 1.319, 21.61], [4.081, 1.312, 23.202], [3.085, 7.463, 16.089], [1.332, 3.065, 19.898], [7.863, 1.312, 21.815], [5.516, 4.861, 19.496], [2.934, 3.064, 23.618], [2.934, 6.566, 23.623], [5.534, 8.345, 16.071], [7.018, 4.348, 15.24], [0.228, 1.197, 15.832], [8.599, 0.703, 18.978], [6.66, 2.082, 17.146], [9.313, 10.393, 15.56], [0.916, 1.403, 17.783], [1.532, 1.398, 14.388], [5.894, 5.172, 13.864], [5.617, 8.496, 12.869], [2.535, 6.457, 14.157], [3.89, 4.386, 18.484], [2.962, 6.395, 18.251], [2.015, 8.468, 18.147], [6.868, 5.003, 17.995], [5.08, 7.278, 17.802], [4.152, 1.771, 14.808], [5.264, 3.878, 12.465], [9.635, 8.404, 15.622], [3.132, 10.454, 13.931], [6.395, 9.899, 20.045], [9.258, 8.017, 13.671]]}, "notes_on_the_results": {"known_limit": "Where our DFT code holds a lanthanide's 4f shell in the core, it uses pslibrary's PAW files with an added f projector. That projector was set by agreement with VASP, so a repeat in VASP isn't wholly independent. "}, "run_times": ["melt and quench of 2 cells with the learned potential PET-MAD, 64 runs (166 atoms): 2,627 to 6,850 s each on 4 vCPUs (AMD EPYC, Intel Xeon).", "r²SCAN relaxation in our DFT code, 128 runs (166 atoms): 137 to 1,995 s each on 16 vCPUs (AMD EPYC, Intel Xeon).", "HSE06 single point in our DFT code, 4 runs (166 atoms): 693 to 1,357 s each on 16 vCPUs (AMD EPYC, Intel Xeon)."]}